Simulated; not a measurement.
{"formula": "Pd5PtAu6", "space_group": "Immm", "property": "orbital make-up of the electronic states", "method": {"name": "r²SCAN, with Löwdin's projections of the states", "program": "our DFT code", "known_error": "In our tests on 61 crystals, our DFT code and VASP agreed within 0.05 eV on a centre and 1 point on a share nine times in ten, but another choice of orbitals often changes a share by 10 to 60% of itself, and typically moves a centre by 0.1 eV, or by 0.3 for an early metal's d and 0.7 for a metal's p."}, "notes": ["Our DFT code projects the states on free atoms' orbitals, made orthogonal by Löwdin's method, and our own script averages over energy, so counts and shares are approximate.", "A shell's centre is the mean energy of the middle 80% of its filled states, over all its element's atoms, and its marks are the means around their 10% and 90% points. Its count includes its share of the bonds, so a formally empty shell has one too.", "Energies are from the Fermi level, and states are counted down to −12 eV. A shell may have gaps between its marks, so its centre is a mean and needn't be a level. Weight in a distant band can pull a mark far out, and the centre too.", "Densities of states are of both spins, and are converged to about 5%, except beside narrow peaks and in dips. Those at the Fermi level are averaged over about 0.1 eV, so beside a steep edge they take in its tail.", "The rest of the states lies in shells that aren't named, such as most elements' outer s, or in no orbital, as between the atoms. Most metals' empty p shells aren't projected on, so their neighbours' counts and shares take in part of that weight.", "These states are calculated without spin–orbit coupling, which would split Au 5d and Pt 5d."], "structure": {"cell": {"a": 4.01, "b": 8.055, "c": 12.021}, "sites": [["Pd", "2a", 0, 0, 0], ["Pd", "4i", 0, 0, 0.3348], ["Pd", "4j", 0.5, 0, 0.1677], ["Pt", "2d", 0.5, 0, 0.5], ["Au", "4h", 0, 0.2521, 0.5], ["Au", "8l", 0, 0.249, 0.1669]], "relaxed_in": "r²SCAN", "starting_structure": "a calculated one from the Alexandria database"}, "values": {"filled_shells": {"Pd 4d": {"electrons_per_atom": 9.4, "centre_eV": -2.06, "lower_mark_eV": -4.8, "upper_mark_eV": -0.5}, "Pt 5d": {"electrons_per_atom": 9.2, "centre_eV": -2.34, "lower_mark_eV": -5.3, "upper_mark_eV": -0.4}, "Au 5d": {"electrons_per_atom": 9.7, "centre_eV": -4.04, "lower_mark_eV": -5.8, "upper_mark_eV": -1.4}}, "states_at_the_fermi_level_per_eV_per_atom": 0.48, "mean_states_per_eV_per_atom_in_ranges_from_the_fermi_level": {"−1.5 to 0 eV": 1.72, "−0.3 to 0 eV": 0.95, "0 to 0.3 eV": 0.41, "0 to 1.5 eV": 0.3}, "shares_at_the_fermi_level_percent": {"Pd 4d": 50, "Au 5d": 15, "Pt 5d": 15, "the rest": 20}, "states_at_the_fermi_level_per_eV_per_atom_of_its_element": {"Pd 4d": 0.59, "Pt 5d": 0.85, "Au 5d": 0.14}}, "ground_state": {"method": "r²SCAN", "program": "our DFT code", "energy_above_hull_meV_per_atom": 34, "magnetic_order": "none"}, "notes_on_the_results": {"notes": ["Within 1.5 eV of the Fermi level the density of states, per eV and atom and averaged over about 0.1 eV, is highest (2.10) at −1.00 eV. It stays above half of that from −1.78 to −0.18 eV, which reaches beyond those 1.5 eV. Within 1.5 eV of the Fermi level it is lowest (0.22) at +1.35 eV."]}, "run_times": {"this_property": ["Our DFT code, r²SCAN single point with density of states (12 atoms, 10×10×10 k-mesh, 18×18×18 k-mesh for the density of states): 1.9 min on 16 vCPUs (Intel Xeon)."]}}